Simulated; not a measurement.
{"formula": "BaBi2O4", "space_group": "C2/m", "property": "point defect", "of": {"defect": "Ba vacancy"}, "method": {"name": "r²SCAN+rVV10 supercell at one k-point, searched from several starting structures in PBEsol, corrected for its size, and set against HSE06's band edges", "program": "VASP 6.6.1, with our DFT code for the band edges and the permittivity, and pydefect 0.10.1 for the correction", "known_error": "This sort of defect wasn't checked systematically, but donors' levels deeper than 0.1 eV were 0.4 eV from measured ones on average, and anion vacancies' 0.6 eV; formation energies were 0.5 eV off for Schottky and Frenkel pairs, nearly all in halides, and a like calculation of neutral oxygen vacancies was 0.8 eV off."}, "notes": ["Charges from +4 to −2 were calculated, in a supercell of 56 atoms whose images lie 10.7 Å apart. There, at one mean-value k-point, away from Γ, VASP relaxed 40 defect structures with PBEsol, and then, with r²SCAN+rVV10, the best at each charge that the defect held. A relaxation stops, often at its first step in the second functional, once it is predicted to gain under 4 meV more in the first or 8 meV in the second, and that gain is counted. One that runs out of steps may have up to 50 meV left. The size correction (after Kumagai and Oba) uses a static permittivity of 9 to 38 by axis.", "The remaining notes are on the crystal's structure and ground state.", "Without spin–orbit coupling, a wide gap in r²SCAN+rVV10 of an oxide of Bi is typically within about 10% of the measured edge of absorption.", "With spin–orbit coupling a gap in r²SCAN+rVV10 is usually too narrow, so it needn't be nearer the real one than the gap without."], "caution": "Some of these results are doubtful; see the notes after them.", "structure": {"cell": {"a": 19.614, "b": 4.425, "c": 6.076, "beta": 91.65}, "sites": [["Ba", "4i", 0.232, 0, 0.2672], ["Bi", "4i", 0.0993, 0, 0.8142], ["Bi", "4i", 0.4296, 0, 0.736], ["O", "4i", 0.0843, 0, 0.165], ["O", "4i", 0.2022, 0, 0.8403], ["O", "4i", 0.3367, 0, 0.5785], ["O", "4i", 0.4033, 0, 0.0739]], "relaxed_in": "r²SCAN+rVV10", "starting_structure": "a calculated one, made by putting other elements into a structure from the Materials Project or the Crystallography Open Database and relaxing it with the learned potential PET-OMat"}, "values": {"stable_charges": null, "transition_levels": null, "formation_energy_with_fermi_level_at_valence_band_top_eV": null, "formation_energy_with_fermi_level_in_mid_gap_eV": null}, "ground_state": {"method": "r²SCAN+rVV10", "program": "our DFT code", "energy_above_hull_meV_per_atom": 0, "magnetic_order": "none"}, "notes_on_the_results": {"notes": ["The band edges are HSE06's, by our DFT code, 3.7 eV apart. Aligned by the mean electrostatic potential, HSE06's valence-band top lies 0.52 eV below r²SCAN+rVV10's, and its conduction-band bottom 0.19 eV above r²SCAN+rVV10's, whose gap is 3.02 eV with the supercell's settings. These values leave out spin–orbit coupling, which narrows the ground state's gap by 0.16 eV. Unless it is said below, a deep level stays put while those edges move, so its depth changes by that edge's shift.", "The defect's levels aren't settled, since at a charge of +4 and 0 the whole cell rearranged. Started from the same rearrangement, the perfect supercell gains nothing that matters in PBEsol, so the rearrangement is the defect's own, and reaches too far for this cell.", "The study goes on without counting those runs of the defect, so none of the numbers below is settled. As the Fermi level rises through the gap, the defect's charge goes from +3 to +2, then −1, then −2. (+3/+2) lies 0.42 eV above the valence-band top and 3.30 eV below the conduction-band bottom. (+2/−1) isn't settled: at a charge of +1, its electron might trap itself in so polar a crystal, and no distortion that would trap it was calculated. Whatever that state's energy, the charges +2 and 0 cross 0.84 eV above the valence-band top and 2.88 eV below the conduction-band bottom. (−1/−2) lies 1.04 eV above the valence-band top and 2.68 eV below the conduction-band bottom: its hole traps itself on and around one O (one with 2 Ba and 2 Bi neighbours). That comes from the closed shell's own orbital, counted from the band edge, which avoids the self-interaction that spreads such a carrier. This level moves with that edge, so HSE06's shift is no part of its depth. In our tests a carrier that spreads this far over its neighbours came out 0.2 to 0.3 eV too deep in a cell of the usual size.", "At a charge of −2, its 7 nearest O (at first 2.64 to 2.95 Å away) move by up to 0.6 Å outwards. At a charge of +2, one Bi atom nearby moves 2.9 Å, into the empty site, and then has 5 O at 2.07 to 2.26 Å, and two O have formed a bond of 1.43 Å. At a charge of +3, with one unpaired electron and 94% of the atoms' spin on two O, one O atom nearby moves 1.7 Å, and then has 1 O at 1.49 Å, while 3 other O atoms move 0.9 to 1.2 Å, and 4 atoms have between them formed 2 O–O bonds of 1.34 to 1.49 Å. At a charge of −1 the defect has the trapped hole. 28% of its orbital is on one O, with 24% on one Bi and 33% in all on four more O, up to 4.6 Å away. The first O's 2 bonds to Bi, of 2.07 to 2.64 Å, lengthen by between 0.00 and 0.13 Å, and its 2 bonds to Ba, of 2.70 to 2.83 Å, lengthen by between 0.09 and 0.13 Å. Farther out, one O at 5.17 Å moves most, by 0.49 Å inwards.", "Formation energy, not settled: 1.96 eV with the Fermi level in mid-gap (1.79 eV at the valence-band top and −1.76 eV at the conduction-band bottom), under the conditions of growth that favour the defect most, with a chemical potential, counted from the element at 0 K, of −5.28 eV for Ba, in equilibrium with solid Bi₂O₃ from the Materials Project and solid BaBiO₃ from the Materials Project. Under the conditions that favour it least, it costs 1.31 eV more. Where the energy is below zero, the defect would form until it had moved the Fermi level.", "At a charge of −1 the defect can capture an electron from the conduction-band bottom, which frees 2.68 eV. Its luminescence isn't settled, since its levels aren't, so these numbers are only for information. The atoms then move, by 5.1 amu^½ Å in mass-weighted distance, and give 0.90 eV to phonons, so the emission peaks at 1.78 eV. Of that relaxation, 0.30 eV is the correction for the cell's size, mostly for the ions' polarisation beyond it. The motion and its forces are only those within the cell. By the forces that set off that motion, the phonons' mean energy is 43 meV, and so the Huang–Rhys factor is 21. That makes the band 0.46 eV wide at half its height in the cold, and 0.56 eV at 300 K. The two states' parabolas cross 0.88 eV up, which is the classical barrier to capture without light. Any error in HSE06's gap passes into these energies.", "At a charge of +4, +2, +1 and 0 at least one starting structure didn't settle, or rearranged the whole cell, and is left out. At a charge of 0 or above, the vacancy's holes can bond the anions around it in many ways. So further starting structures brought those anions together, or moved one towards the empty site. The most promising new structures, if any, were also relaxed in r²SCAN+rVV10, and count where it finds them clearly lower. A still lower one isn't ruled out.", "These further numbers aren't settled. States at a charge of +4 and 0 aren't counted, since the whole cell rearranged. If they are counted, then by r²SCAN+rVV10's own states, at +4, +3, +2, 0, −1 and −2, without the trapped one, (+4/0) lies 0.66 eV above the valence-band top, and (0/−2) lies 1.20 eV above the valence-band top. With a calculated band mass of 0.47 free-electron masses, a hydrogen-like model would bind the electron at a charge of +1 by roughly 0.1 eV.", "At a charge of +2 it has in effect become Bi on Ba's site beside a vacancy of Bi. No barrier to that change was calculated, so a plain vacancy may persist, with other levels. Only the nearest neighbours are listed, so longer bonds may be left out.", "The remaining notes are on the crystal's structure and ground state.", "The crystal's relaxation moved far from the starting structure."]}, "run_times": {"this_property": ["Our DFT code, r²SCAN single point (14 atoms, 36 k-points): 8 s on 4 vCPUs (AMD EPYC 9R45).", "Our DFT code, r²SCAN single point (14 atoms, 144 k-points): 12 s on 16 vCPUs (AMD EPYC).", "Our DFT code, r²SCAN single point with band energies, 4 runs (14 atoms): from 13 s (100 k-points, bands at 4 k-points) to 29 s (36 k-points, bands at 90 k-points) on 4 vCPUs (Intel Xeon), summing to 86 s.", "Our DFT code, HSE06 single point with band energies (14 atoms, 25 k-points, bands at 6 k-points): 93 s on 16 vCPUs (AMD EPYC).", "Our DFT code, r²SCAN DFPT Γ-point phonons, permittivity and Born charges with their ground state (14 atoms, 36 k-points, further k-points of its own for the field's response): 1.7 min on 4 vCPUs (Intel Xeon 6975P-C).", "pydefect, finite-size charge corrections, 41 runs: 2 to 4 s each on 4 vCPUs, summing to 1.8 min.", "Its runs, timed or not, include those on the perfect crystal, and any on an element, but not those behind its hull of competing phases."]}}